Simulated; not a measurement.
{"formula": "ZnP4", "space_group": "P4_12_12", "property": "band gap under pressure", "method": {"name": "r²SCAN, from cells of slightly less and more volume with the shape and atoms relaxed, at 0 K", "program": "dft", "known_error": "In our tests of r²SCAN on nine mostly stiff crystals without moments, the gap's dE/d ln V was on average 1.0 eV from the measured one and its dE/dP 7 meV per GPa, though a soft crystal's error per GPa can be many times that."}, "notes": ["The remaining notes are on the crystal's structure and ground state.", "The gap in r²SCAN is typically 20 to 30% too narrow, by our tests."], "caution": "Some of these results are doubtful; see the notes after them.", "structure": {"cell": {"a": 5.021, "c": 14.531}, "sites": [["Zn", "4a", 0.1969, 0.1969, 0], ["P", "8b", 0.0122, 0.8988, 0.1251], ["P", "8b", 0.0748, 0.6813, 0.799]], "relaxed_in": "r²SCAN", "starting_structure": "a calculated one from the Materials Project"}, "values": {"gap_slope_with_pressure_meV_per_GPa": -57.0, "gap_slope_with_log_volume_eV": 4.04, "least_direct_gap_slope_with_log_volume_eV": 2.26, "hydrostatic_bulk_modulus_GPa": 71.0}, "ground_state": {"method": "r²SCAN", "program": "dft", "energy_above_hull_meV_per_atom": 57, "band_gap_eV": 1.14, "magnetic_order": "none"}, "notes_on_the_results": {"notes": ["With 2% less and more volume (steps of 0.02 in ln V), and the shape and atoms relaxed, the pressure changes by +1.48 and −1.36 GPa, which is a bulk modulus of 71.0 GPa. Each 1% of volume changes a by 0.34% and c by 0.31%.", "The r²SCAN gap changes by −83 meV when squeezed and by +79 meV when stretched, so dE/d ln V is 4.04 eV and dE/dP is −57.0 meV per GPa.", "The least direct gap changes by −45 meV when squeezed and by +45 meV when stretched, so its dE/d ln V is 2.26 eV and its dE/dP is −31.9 meV per GPa.", "Its elastic constants didn't settle whether the structure is mechanically stable, and these results are for it with its symmetry kept."]}, "run_times": {"this_property": ["r²SCAN relaxation in a fixed cell, 5 runs (20 atoms, 128 k-points): from 10 s (1 step) to 19 s (4 steps) on 16 vCPUs (AMD EPYC), summing to 76 s.", "r²SCAN single point with band energies, 3 runs (20 atoms, 32 k-points): from 8 s (bands at 34 k-points) to 10 s (bands at 35 k-points) on 16 vCPUs (AMD EPYC), summing to 28 s.", "Together these used 28 vCPU-minutes."]}}